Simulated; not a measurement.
{"formula": "CsNaAgF6", "space_group": "C2", "property": "effective masses", "method": {"name": "r²SCAN without spin–orbit coupling or phonons, as the bare bands' conductivity masses, averaged over each edge's carriers at 300 K", "program": "The DFT code and BoltzTraP2 26.3.1"}, "notes": ["A carrier's mass is the harmonic mean over directions.", "The distance to the next band is the least at one k-point, among the states within 0.1 eV of the edge.", "A density-of-states mass is that of one band with both spins which would hold as many carriers.", "The moments are held in their order, which a real crystal may have lost at 300 K. Another order, even of nearly the same energy, can halve or double a heavy mass.", "Values are capped at 50 mₑ. A heavier mass is only rough, and the interpolation's noise can make it far too light.", "Coordinates of k are in the reciprocal axes of the conventional cell.", "The remaining notes are on the crystal's structure and ground state.", "r²SCAN can choose the wrong magnetic order, or give one to a crystal that really has none."], "caution": "Some of these results are doubtful; see the notes after them.", "values": {"electron_mass_mₑ": 29, "electron_masses_by_direction_mₑ": {"at 2° from [101]": 10, "along b": "over 50", "at 6° from [10−1]": "over 50"}, "electron_density_of_states_mass_mₑ": 16, "effective_density_of_conduction_states_at_300_K_per_cm3": 1.7e+21, "conduction_bottom_at": "near k = (0.01, 0.65, 0.49)", "distance_to_the_next_conduction_band_of_its_spin_eV": "over 5", "distance_to_the_conduction_bottom_of_the_other_spin_eV": 0.3, "hole_mass_mₑ": 27, "hole_masses_by_direction_mₑ": {"at 18° from [10−1]": 15, "along b": 34, "at 22° from [101]": "over 50"}, "hole_density_of_states_mass_mₑ": 13, "effective_density_of_valence_states_at_300_K_per_cm3": 1.2e+21, "valence_top_at": "Γ", "distance_to_the_next_valence_band_of_its_spin_eV": 1.14, "distance_to_the_valence_top_of_the_other_spin_eV": 0.98}, "structure": {"cell": {"a": 5.901, "b": 9.648, "c": 6.382, "beta": 91.42}, "sites": [["Cs", "2a", 0, 0, 0], ["Na", "2b", 0, 0.6747, 0.5], ["Ag", "2b", 0, 0.3303, 0.5], ["F", "4c", 0.1387, 0.4751, 0.6662], ["F", "4c", 0.1563, 0.1918, 0.6668], ["F", "4c", 0.2212, 0.8169, 0.6976]], "relaxed_in": "r²SCAN", "starting_structure": "a calculated one from the Alexandria database"}, "ground_state": {"method": "r²SCAN", "program": "dft", "energy_above_hull_meV_per_atom": 31, "magnetic_order": "ferromagnetic", "kind_of_order_is_decided_in_this_method": false}, "notes_on_the_results": {"notes": ["Electrons, whose edge lies at a point near k = (0.01, 0.65, 0.49): 10.5 mₑ at 2° from [101], 290 along b and 310 at 6° from [10−1], with a harmonic mean of 29.3. Their density-of-states mass, that of one band with both spins which would hold as many carriers as all their valleys do, is 16.4 mₑ. At the edge's own wavevector, the next band of its spin lies 7.19 eV higher. Among the states within 0.1 eV of the edge, that vertical distance falls to about 5.45 eV. The other spin's edge lies about 0.30 eV higher.", "Holes, whose edge lies at Γ: 14.8 mₑ at 18° from [10−1], 34.1 along b and 81 at 22° from [101], with a harmonic mean of 27.4. Their density-of-states mass, that of one band with both spins which would hold as many carriers as all their valleys do, is 13.0 mₑ. At the edge's own wavevector, the next band of its spin lies 1.25 eV lower. Among the states within 0.1 eV of the edge, that vertical distance falls to about 1.14 eV. The other spin's edge lies about 0.98 eV lower.", "HSE06 puts the conduction bottom at zone-boundary point k = (0, 1, 0.5), so the electrons' masses may differ from these.", "HSE06 puts the valence top near k = (0.17, 0, 0.1), so the holes' masses may differ from these.", "The gap of these bands, 0.73 eV, is well under HSE06's, 2.23, so their edges may be other states than the real ones, or have other shapes.", "The remaining notes are on the crystal's structure and ground state.", "The magnetic order is undecided, since the lowest states are too close to rank with confidence.", "The gap depends on the order: in r²SCAN and on the same k-points, another state, with opposed spins and no net moment, has a gap that is 0.06 eV wider.", "Without a U, the gap in r²SCAN of a compound with moments on an open d shell can be several times too narrow."], "on_the_method": {"known_error": "We have no test on magnets or on bands as narrow as its electrons' and holes', whose masses depend strongly on the functional, and whose real carriers often hop as small polarons."}}, "run_times": {"this_property": ["r²SCAN single point with band energies, 5 runs (9 atoms, 240 k-points, spin-polarised): from 32 s (bands at 108 k-points) to 78 s (bands at 320 k-points) on 16 vCPUs, summing to 3.5 min.", "BoltzTraP2, band interpolation and Boltzmann transport (9 atoms, 4 bands, 158 irreducible k-points): 5 s on 4 vCPUs (AMD EPYC).", "Together these used 57 vCPU-minutes."]}}